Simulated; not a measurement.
{"formula": "Ca2MgSn", "space_group": "P4/mmm", "property": "optical response and colour of a metal", "method": {"name": "r²SCAN", "program": "dft", "known_error": "In our tests on 21 metals, its reflectance near 633 nm missed the measured one by 4 percentage points in the median, but by 19 to 28 in copper, TiN and AuAl₂, and in an earlier test by 38 in VN."}, "notes": ["The spectrum is that of independent particles, without local fields or spin–orbit coupling. The free electrons' damping isn't calculated, but taken as 0.1 eV. The transitions between bands are smeared by 0.1 eV, and their lifetimes, which would smooth peaks and dips, are left out.", "A reflectance is a flat surface's at normal incidence, and the colour is that of its mirror reflection in daylight. They and ε are means over polarisations. The film is free-standing and has that mean ε, and the sunlight is AM1.5G. The sphere is far smaller than the wavelength, and a value for a range is a mean over photon energy. The dip is the lowest clear local minimum from 390 to 750 nm, and its place is only rough.", "The lowest plasmon is taken as the first energy at which ε₁ rises through zero with an ε₂ under 2, or under 5 if that zero is sharp. The strongest peak of energy loss can lie far higher. Over 8 eV ε₁ often grazes zero, so the plasmon can be many eV wide, and another zero could have counted. Its energy hasn't been tested against measurement."], "values": {"unscreened_plasma_energy_of_free_electrons_eV": 3.84, "least_unscreened_plasma_energy_over_polarisations_eV": 2.84, "polarisation_of_plasmon_and_onset": "along c", "lowest_plasmon_eV": 11.05, "interband_onset_eV": 0.43, "reflectance_percent": {"450 nm": 53, "550 nm": 54, "633 nm": 53, "650 nm": 52}, "permittivity_at_633_nm": {"ε1": -1.1, "ε2": 18}, "dip_in_reflectance": {"wavelength_nm": 700, "reflectance_percent": 51}, "interband_ε2": {"0.5 eV": 4.5, "0.75 eV": 19, "1 eV": 39, "1.25 eV": 25, "1.5 eV": 19, "2 eV": 18, "3 eV": 10, "5 eV": 4.0}, "plasmonic_quality_−ε1/ε2_at_633_nm": 0.06, "colour_CIELAB": {"L*": 79, "a*": -2, "b*": 1, "C*": 2}, "sunlight_absorbed_by_an_opaque_piece_percent": 42, "daylight_through_a_10_nm_film_percent": 26, "width_of_hyperbolic_range_eV": 0.4, "absorption_of_a_small_sphere_in_water_um2_per_um3": {"400 to 700 nm": 20, "700 to 1350 nm": 7.2}, "mean_interband_ε2_from_800_to_2500_nm": 24}, "structure": {"cell": {"a": 5.131, "c": 4.309}, "sites": [["Ca", "2e", 0, 0.5, 0.5], ["Mg", "1a", 0, 0, 0], ["Sn", "1c", 0.5, 0.5, 0]], "relaxed_in": "r²SCAN", "starting_structure": "a calculated one from the Alexandria database"}, "ground_state": {"method": "r²SCAN", "program": "dft", "energy_above_hull_meV_per_atom": 109, "magnetic_order": "none"}, "notes_on_the_results": {"notes": ["The free electrons' plasma energy is 3.84 eV (2.8 across c and 5.3 along c). The plasmon is given for light polarised along c, where the crystal conducts best. That polarisation's ε₁ first rises through zero at 1.63 eV, but with an ε₂ of 9.2 that is too damped to count as a plasmon. The lowest zero that is sharp, or has little loss, is the plasmon at 11.05 eV.", "Up to 8 eV, the mean ε₂ of the transitions between bands has a local peak of 41 at 1.0 eV. For light polarised along c, the ε₂ of the transitions between bands first reaches 1 at 0.43 eV. A clear window, in which it stays under 1 just above the plasmon, is looked for only where the plasmon lies under 5 eV.", "At 633 nm, depending on the polarisation, it reflects 55% across c and 50% along c, a contrast of 5 points.", "The absorption of a small sphere of it in water has no strong, clear peak between 0.5 and 5 eV, but rises to 133 μm² per μm³ by 5 eV. The sphere's plasmon needs ε₁ near −3.5 and a small ε₂.", "From 0.49 eV to 0.89 eV the crystal is hyperbolic: ε₁ is negative for one polarisation and positive for another, and in both larger in size than ε₂. The loss matters least at 0.57 eV, where ε is 22 + 14i across c and −59 + 23i along c. Its lower end is set by the positive ε₁, and just beyond it ε is 9.3 + 11i across c. Its upper end is set by the positive ε₁, and just beyond it ε is 36 + 37i across c."]}, "run_times": {"this_property": ["r²SCAN single point with independent-particle optics (4 atoms, 500 k-points, 65 bands, k·p interpolation between the k-points): 38 s on 4 vCPUs (AMD EPYC)."]}}